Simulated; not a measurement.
{"formula": "PaI2Br", "space_group": "Imm2", "property": "orbital make-up of the electronic states", "method": {"name": "r²SCAN+rVV10, with Löwdin's projections of the states", "program": "our DFT code", "known_error": "In our tests on 61 crystals, our DFT code and VASP agreed within 0.05 eV on a centre and 1 point on a share nine times in ten, but another choice of orbitals often changes a share by 10 to 60% of itself, and typically moves a centre by 0.1 eV, or by 0.3 for an early metal's d and 0.7 for a metal's p."}, "notes": ["Our DFT code projects the states on free atoms' orbitals, made orthogonal by Löwdin's method, and our own script averages over energy, so counts and shares are approximate.", "The remaining notes are on the crystal's structure and ground state.", "Few compounds of Pa have been made, so a missing competing phase is likelier than usual.", "A partly filled 5f shell has several states in r²SCAN, and a calculation can end in one that is up to 0.1 eV per atom above the lowest, with another gap and another ranking of the magnetic orders.", "r²SCAN puts the filled 5f levels of protactinium too high and the empty ones too low, so the real gap may be much wider than r²SCAN's, as it was by 1.5 to 2 eV in our tests of three dioxides.", "The ground state's two gaps alone don't show whether spin–orbit coupling has inverted the bands.", "With spin–orbit coupling a gap in r²SCAN+rVV10 is usually too narrow, unless the bands are inverted, so it needn't be nearer the real one than the gap without.", "r²SCAN+rVV10 can choose the wrong magnetic order, or give one to a crystal that really has none."], "caution": "The crystal's structure or ground state is in some doubt; see the notes after the results.", "structure": {"cell": {"a": 3.914, "b": 11.015, "c": 6.959}, "sites": [["Pa", "2a", 0, 0, 0], ["I", "4d", 0, 0.3144, 0.3083], ["Br", "2b", 0, 0.5, 0.8109]], "relaxed_in": "r²SCAN+rVV10", "starting_structure": "a calculated one from the Alexandria database"}, "values": {"filled_shells": null, "shares_of_the_band_edges_percent": null}, "ground_state": {"method": "r²SCAN+rVV10", "program": "our DFT code", "energy_above_hull_meV_per_atom": 37, "magnetic_order": "antiferromagnetic"}, "notes_on_the_results": {"notes": ["A run for this analysis departs from the ground state's: the gap between the same k-points is 0.50 eV in place of 0.65. So one of the two isn't converged, or they are in different states. For that reason its figures, which follow, don't count as the crystal's values. Filled states per atom, of the shells that this analysis covers, with their centre, and in brackets their mean energies around the 10% and the 90% mark: Pa 6d, 2.2 electrons at −4.96 eV (−13.21 to −1.23); Pa 5f, 2.0 electrons at −0.67 eV (−3.75 to 0.00); I 5p, 5.1 electrons at −3.81 eV (−5.25 to −2.79); Br 4p, 5.2 electrons at −4.58 eV (−5.51 to −3.39). Energies are from the valence-band top, and states are counted down to −12 eV, or −17 for Pa 6d, I 5p and Br 4p. A shell may have gaps between its marks, and a little weight in a distant band can pull either one far out. The d shell of Pa is wide enough to take in part of its neighbours' states, so its count can be too high. In reality the 5f states of Pa are much changed by spin–orbit coupling and by correlation, which are left out, so their figures are only a rough guide.", "A run for this analysis departs from the ground state's: the gap between the same k-points is 0.50 eV in place of 0.65. So one of the two isn't converged, or they are in different states. For that reason its figures, which follow, don't count as the crystal's values. States within 0.3 eV of the valence-band top: 96% Pa 5f, 3% I 5p and 1% Br 4p. The highest filled state itself is 94% Pa 5f, 4% I 5p and 1% Br 4p. States within 0.3 eV of the conduction-band bottom: 57% Pa 5f, 29% Pa 6d, 7% I 5p, 2% Br 4p and 5% in other orbitals. The lowest empty state itself is 71% Pa 6d, 9% Pa 5f, 4% I 5p, 3% Br 4p and 14% in other orbitals. The analysis covers only Pa 6d, Pa 5f, I 5p and Br 4p, so any other shell, such as the s of Pa, counts among the other orbitals, however large its part. In reality the 5f states of Pa are much changed by spin–orbit coupling and by correlation, which are left out, so their figures are only a rough guide.", "The remaining notes are on the crystal's structure and ground state.", "The ground state's moments on protactinium are the spins alone, without the orbital moments that spin–orbit coupling brings. The real moments on protactinium, and their order, may be quite different, or they may vanish."]}, "run_times": {"this_property": ["Our DFT code, r²SCAN+rVV10 single point with density of states, 2 runs (8 atoms, 560-point k-mesh for the density of states, spin-polarised): 53 s (120 k-points) and 73 s (264 k-points) on 16 vCPUs."]}}